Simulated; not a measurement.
{"formula": "C16H18OS", "space_group": "P-1", "property": "electric field gradients and quadrupole couplings", "method": {"name": "r²SCAN+rVV10", "program": "dft", "known_error": "In our tests on 74 crystals, 83 quadrupole couplings of various elements lay typically 10% from the measured ones, and within 25% four times in five, though small ones can be far off."}, "notes": ["The gradients are for atoms at rest. Vzz is the tensor's principal value of largest size. A coupling is the size of eQVzz/h, for the isotope's tabulated quadrupole moment Q (Stone, IAEA, INDC(NDS)-0833, 2021). A site's number counts its element's sites in the structure's order.", "Our tests had no ²H. Where water or a CH₃, NH₃ or NH₄ group turns, a measured coupling is an average, and can be far smaller.", "The remaining notes are on the crystal's structure and ground state.", "In a crystal of molecules, the gap in r²SCAN+rVV10 was typically 35 to 45% narrower than by G₀W₀ in our tests."], "caution": "Some of these results are doubtful; see the notes after them.", "structure": {"cell": {"a": 5.457, "b": 8.905, "c": 13.469, "alpha": 84.11, "beta": 86.36, "gamma": 84.4}, "sites": [["C", "2i", 0.0248, 0.1235, 0.3655], ["C", "2i", 0.0307, 0.0136, 0.8064], ["C", "2i", 0.1589, 0.0805, 0.1951], ["C", "2i", 0.1642, 0.9699, 0.6373], ["C", "2i", 0.1855, 0.1485, 0.2823], ["C", "2i", 0.1914, 0.0391, 0.7235], ["C", "2i", 0.2237, 0.2516, 0.0389], ["C", "2i", 0.2332, 0.4614, 0.6341], ["C", "2i", 0.2463, 0.4594, 0.8805], ["C", "2i", 0.26, 0.3807, 0.5506], ["C", "2i", 0.3235, 0.11, 0.1027], ["C", "2i", 0.3424, 0.7294, 0.3986], ["C", "2i", 0.369, 0.6477, 0.3153], ["C", "2i", 0.3883, 0.5372, 0.7918], ["C", "2i", 0.4192, 0.4496, 0.7015], ["C", "2i", 0.473, 0.2859, 0.5336], ["H", "2i", 0.0483, 0.1758, 0.4331], ["H", "2i", 0.0501, 0.0688, 0.8733], ["H", "2i", 0.0358, 0.2431, 0.0171], ["H", "2i", 0.0638, 0.4327, 0.862], ["H", "2i", 0.0673, 0.5363, 0.647], ["H", "2i", 0.1149, 0.3928, 0.4983], ["H", "2i", 0.1768, 0.8048, 0.4097], ["H", "2i", 0.226, 0.3539, 0.0772], ["H", "2i", 0.2308, 0.5289, 0.9434], ["H", "2i", 0.2242, 0.6605, 0.2626], ["H", "2i", 0.2874, 0.9915, 0.5721], ["H", "2i", 0.3347, 0.2198, 0.2853], ["H", "2i", 0.3368, 0.1132, 0.7258], ["H", "2i", 0.2898, 0.6489, 0.7733], ["H", "2i", 0.3323, 0.0123, 0.0591], ["H", "2i", 0.4306, 0.444, 0.184], ["H", "2i", 0.511, 0.1233, 0.1224], ["H", "2i", 0.4955, 0.2253, 0.4673], ["O", "2i", 0.3382, 0.6882, 0.0509], ["S", "2i", 0.4091, 0.2789, 0.923]], "relaxed_in": "r²SCAN+rVV10", "starting_structure": "a measured one from the Crystallography Open Database"}, "values": {"sites": {"C1": {"Vzz_1e21_V_per_m2": 2.93, "asymmetry": 0.17}, "C2": {"Vzz_1e21_V_per_m2": 2.77, "asymmetry": 0.24}, "C3": {"Vzz_1e21_V_per_m2": 2.89, "asymmetry": 0.38}, "C4": {"Vzz_1e21_V_per_m2": 2.8, "asymmetry": 0.19}, "C5": {"Vzz_1e21_V_per_m2": 2.65, "asymmetry": 0.21}, "C6": {"Vzz_1e21_V_per_m2": 3.29, "asymmetry": 0.01}, "C7": {"Vzz_1e21_V_per_m2": 1.89, "asymmetry": 0.42}, "C8": {"Vzz_1e21_V_per_m2": 2.67, "asymmetry": 0.25}, "C9": {"Vzz_1e21_V_per_m2": 1.99, "asymmetry": 0.57}, "C10": {"Vzz_1e21_V_per_m2": 2.94, "asymmetry": 0.17}, "C11": {"Vzz_1e21_V_per_m2": -0.96, "asymmetry": 0.88}, "C12": {"Vzz_1e21_V_per_m2": 3.06, "asymmetry": 0.08}, "C13": {"Vzz_1e21_V_per_m2": 2.78, "asymmetry": 0.17}, "C14": {"Vzz_1e21_V_per_m2": -0.79, "asymmetry": 0.99}, "C15": {"Vzz_1e21_V_per_m2": 2.77, "asymmetry": 0.38}, "C16": {"Vzz_1e21_V_per_m2": 2.78, "asymmetry": 0.21}, "H1": {"Vzz_1e21_V_per_m2": 2.89, "asymmetry": 0.06, "isotope": "2H", "quadrupole_coupling_size_MHz": 0.2, "highest_NQR_line_MHz": 0.153}, "H2": {"Vzz_1e21_V_per_m2": 2.87, "asymmetry": 0.07, "isotope": "2H", "quadrupole_coupling_size_MHz": 0.199, "highest_NQR_line_MHz": 0.152}, "H3": {"Vzz_1e21_V_per_m2": 2.55, "asymmetry": 0.02, "isotope": "2H", "quadrupole_coupling_size_MHz": 0.176, "highest_NQR_line_MHz": 0.133}, "H4": {"Vzz_1e21_V_per_m2": 2.67, "asymmetry": 0.03, "isotope": "2H", "quadrupole_coupling_size_MHz": 0.184, "highest_NQR_line_MHz": 0.14}, "H5": {"Vzz_1e21_V_per_m2": 2.86, "asymmetry": 0.07, "isotope": "2H", "quadrupole_coupling_size_MHz": 0.198, "highest_NQR_line_MHz": 0.152}, "H6": {"Vzz_1e21_V_per_m2": 2.92, "asymmetry": 0.07, "isotope": "2H", "quadrupole_coupling_size_MHz": 0.202, "highest_NQR_line_MHz": 0.155}, "H7": {"Vzz_1e21_V_per_m2": 2.87, "asymmetry": 0.06, "isotope": "2H", "quadrupole_coupling_size_MHz": 0.198, "highest_NQR_line_MHz": 0.152}, "H8": {"Vzz_1e21_V_per_m2": 2.72, "asymmetry": 0.03, "isotope": "2H", "quadrupole_coupling_size_MHz": 0.188, "highest_NQR_line_MHz": 0.143}, "H9": {"Vzz_1e21_V_per_m2": 2.57, "asymmetry": 0.04, "isotope": "2H", "quadrupole_coupling_size_MHz": 0.177, "highest_NQR_line_MHz": 0.135}, "H10": {"Vzz_1e21_V_per_m2": 2.85, "asymmetry": 0.06, "isotope": "2H", "quadrupole_coupling_size_MHz": 0.197, "highest_NQR_line_MHz": 0.151}, "H11": {"Vzz_1e21_V_per_m2": 2.9, "asymmetry": 0.05, "isotope": "2H", "quadrupole_coupling_size_MHz": 0.201, "highest_NQR_line_MHz": 0.153}, "H12": {"Vzz_1e21_V_per_m2": 2.88, "asymmetry": 0.07, "isotope": "2H", "quadrupole_coupling_size_MHz": 0.199, "highest_NQR_line_MHz": 0.153}, "H13": {"Vzz_1e21_V_per_m2": 2.83, "asymmetry": 0.05, "isotope": "2H", "quadrupole_coupling_size_MHz": 0.196, "highest_NQR_line_MHz": 0.149}, "H14": {"Vzz_1e21_V_per_m2": 2.68, "asymmetry": 0.02, "isotope": "2H", "quadrupole_coupling_size_MHz": 0.185, "highest_NQR_line_MHz": 0.14}, "H15": {"Vzz_1e21_V_per_m2": 2.71, "asymmetry": 0.02, "isotope": "2H", "quadrupole_coupling_size_MHz": 0.187, "highest_NQR_line_MHz": 0.141}, "H16": {"Vzz_1e21_V_per_m2": 2.76, "asymmetry": 0.03, "isotope": "2H", "quadrupole_coupling_size_MHz": 0.19, "highest_NQR_line_MHz": 0.144}, "H17": {"Vzz_1e21_V_per_m2": 2.7, "asymmetry": 0.01, "isotope": "2H", "quadrupole_coupling_size_MHz": 0.186, "highest_NQR_line_MHz": 0.14}, "H18": {"Vzz_1e21_V_per_m2": 2.9, "asymmetry": 0.07, "isotope": "2H", "quadrupole_coupling_size_MHz": 0.2, "highest_NQR_line_MHz": 0.154}, "O": {"Vzz_1e21_V_per_m2": 16.2, "asymmetry": 0.29, "Vzz_axis": "towards a neighbouring S", "isotope": "17O", "quadrupole_coupling_size_MHz": 10.0, "highest_NQR_line_MHz": 2.96}, "S": {"Vzz_1e21_V_per_m2": -18.7, "asymmetry": 0.34, "isotope": "33S", "quadrupole_coupling_size_MHz": 31.3, "highest_NQR_line_MHz": 16.0}}}, "ground_state": {"method": "r²SCAN+rVV10", "program": "dft", "energy_above_hull_meV_per_atom": 144, "magnetic_order": "none"}, "notes_on_the_results": {"notes": ["By Löwdin's projections, O's p orbital along the axis of Vzz holds 1.37 electrons, and the two across it 1.81 each on average. These counts move charge from anions to cations, so they compare only between sites with like neighbours, and to about 0.03 electron. In our tests such counts followed large changes of a gradient, but not always those of about 10%.", "Where the asymmetry is near 1, Vzz's sign and axis say little."]}, "run_times": {"this_property": ["r²SCAN+rVV10 single point with electric field gradients (72 atoms, 80 k-points): 48 s on 16 vCPUs (Intel Xeon).", "r²SCAN+rVV10 single point (72 atoms, 80 k-points): 64 s on 16 vCPUs (Intel Xeon).", "Together these used 30 vCPU-minutes."]}}